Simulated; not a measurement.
{"formula": "Rb2ZrF6", "space_group": "P-3m1", "property": "relaxed structure and ground state", "method": {"name": "vdW-DF-cx", "program": "VASP 6.6.1", "in_general": "The crystal is relaxed with density functional theory in VASP, a plane-wave PAW code, using vdW-DF-cx, a nonlocal van der Waals functional, with spin. DFT starts from a learned potential's guess (PET-MAD or PET-OMat) where that lies near the starting structure, and from the starting structure too where the guess goes far. A few collinear magnetic orders are tried wherever a moment survives, and the relaxation keeps the starting symmetry unless such an order lowers it. All this is at 0 K, for perfectly ordered crystals, without zero-point energy, spin–orbit coupling or a Hubbard U. VASP gives the energies, forces and stresses, and our own optimiser moves the atoms and the cell, with the stress corrected for the finite cutoff."}, "structure": {"cell": {"a": 6.158, "c": 4.834}, "sites": [["Rb", "2d", "1/3", "2/3", 0.3019], ["Zr", "1a", 0, 0, 0], ["F", "6i", 0.1584, 0.8416, 0.7711]], "relaxed_in": "vdW-DF-cx", "starting_structure": "a measured one from the Crystallography Open Database", "before_relaxation": {"space_group": "P-3m1", "cell": {"a": 6.16, "c": 4.82}, "sites": [["Rb", "2d", "1/3", "2/3", 0.309], ["Zr", "1a", 0, 0, 0], ["F", "6i", 0.167, 0.833, 0.794]]}}, "values": {"volume_Å3_per_atom": 17.64, "density_g_per_cm3": 3.94, "formation_energy_eV_per_atom": -3.494, "band_gap_eV": 7.0, "least_direct_gap_eV": 7.01, "magnetic_order": "none"}, "measured": ["Measured at an unlisted temperature: a = 6.160 Å and c = 4.820 Å (Bode and Teufer, Zeitschrift für anorganische und allgemeine Chemie 283, 18, 1956; COD 1534286). The relaxed volume is 0.2% larger. In the measured cell, the relaxed fractional coordinates put every atom within 0.15 Å of its measured place."], "notes_on_the_results": {"notes": ["Relaxed Rb₂ZrF₆: space group P-3m1, 9 atoms in the primitive cell, 17.64 Å³ per atom, 3.94 g/cm³", "Neighbours: Rb has 12 F (3 at 2.94, 6 at 3.10 and 3 at 3.17 Å) [RbF₁₂ anticuboctahedron]. Zr has 6 F at 2.02 Å [ZrF₆ octahedron]. F has 1 Zr at 2.02 Å and 4 Rb (1 at 2.94, 2 at 3.10 and 1 at 3.17 Å). The shortest Rb–Zr distance is 3.84 Å.", "Formation energy: −3.494 eV per atom, from bcc Rb (space group Im-3m), hcp Zr (space group P6_3/mmc) and F₂ molecules.", "Magnetism: no moments survive from a start with parallel spins.", "Band gap (vdW-DF-cx): 7.00 eV, indirect, from a point near k = (0, 0.25, 0.32) to Γ. The least direct gap is 7.01 eV, at Γ. Here k is in the reciprocal axes of the conventional cell."]}, "run_times": {"this_calculation": ["VASP, vdW-DF-cx single point, 2 runs (9 atoms): 67 s (150 k-points) and 69 s (36 k-points, spin-polarised, light settings) on 16 vCPUs (AMD EPYC).", "The learned potential PET-OMat, finite-difference Hessian to precondition DFT's relaxation (9 atoms): 9 s on 4 vCPUs (AMD EPYC).", "VASP, vdW-DF-cx relaxation (9 atoms, 36 k-points, 3 steps): 88 s on 16 vCPUs (Intel Xeon).", "VASP, vdW-DF-cx single point with band energies (9 atoms, 80 k-points, bands at 84 k-points): 1.9 min on 16 vCPUs (Intel Xeon).", "Together these used 91 vCPU-minutes."]}}